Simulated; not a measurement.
{"formula": "ZnGa2VO6", "space_group": "C2/c", "property": "surface energy and band edges", "of": {"face": "(1 1 0)", "termination": "O, with O at 0.47 Å and V at 0.71 Å beneath it as cut"}, "method": {"name": "r²SCAN+U (U = 1 eV on V) on a slab, with HSE06 for the band edges that are marked so", "program": "dft", "known_error": "Magnets with a gap are untested, and on ten faces of other crystals ionisation energies were on average 0.8 eV too low in r²SCAN and 0.4 eV off in HSE06, and up to 1.7 and 1.1 too low. No slab in those tests had a U."}, "notes": ["The slab was started in the crystal's magnetic order, and no other was tried at the face.", "The band edges are the crystal's own, and leave out the face's states in the gap.", "The moments are sizes, for each element's outermost atoms, however deep those lie. Each is within a sphere whose radius is about 0.4 of its atom's shortest bond, so a change in that bond at the face changes the value by that alone.", "The cut isn't flat, but goes round some atoms.", "The cut breaks 10.9 V–O (2.09 to 2.12 Å) and 5.5 Zn–O (2.02 Å) bonds per nm², for the two new faces together.", "The slab is bare and stoichiometric. A learned potential (PET-OMat) chose its cut and starting positions, from which r²SCAN+U relaxed it, with its middle held. A reconstruction may have been missed.", "The remaining notes are on the crystal's structure and ground state.", "r²SCAN+U can choose the wrong magnetic order, or give one to a crystal that really has none.", "A U can give moments to a compound with one d electron that really has none, as it does the metal SrVO₃, and VO₂, whose ions really pair."], "caution": "Some of these results are doubtful; see the notes after them.", "values": {"surface_energy_J_per_m2": 0.67, "ionisation_energy_eV": 6.37, "electron_affinity_eV": 5.0, "ionisation_energy_hse06_eV": 7.39, "electron_affinity_hse06_eV": 4.45, "gap_at_face_eV": 0.83, "filled_surface_states_above_valence_top_eV": 0.54, "tensile_surface_stress_averaged_over_directions_N_per_m": 2.5, "outer_atoms_move_out_from_slab_middle_A": {"O": -0.06}, "moment_within_spheres_of_topmost_atoms_μB": {"V": 0.75}, "their_moment_within_spheres_in_the_crystal_μB": {"V": 0.75}}, "structure": {"cell": {"a": 10.35, "b": 8.147, "c": 5.802, "beta": 111.09}, "sites": [["Zn", "4e", 0, 0.2039, 0.25], ["Ga", "8f", 0.2201, 0.089, 0.7616], ["V", "4e", 0, 0.5957, 0.25], ["O", "8f", 0.0889, 0.3925, 0.1352], ["O", "8f", 0.1434, 0.0452, 0.4294], ["O", "8f", 0.1455, 0.2975, 0.7471]], "relaxed_in": "r²SCAN+U (U = 1 eV on V)", "starting_structure": "a calculated one from the Alexandria database", "slab": {"atoms": 60, "thickness_A": 18.7, "surface_cell": {"a": 5.8, "b": 6.59, "gamma": 73.6}}}, "ground_state": {"method": "r²SCAN+U", "program": "dft", "energy_above_hull_meV_per_atom": 88, "magnetic_order": "ferromagnetic"}, "notes_on_the_results": {"notes": ["The surface energy isn't converged with thickness, or else the two slabs' spins or orbitals are in different states: a thinner slab gives 0.74 J/m².", "Shaken and relaxed in DFT, the crystal itself gains a little by distorting, which may have lowered this surface energy by up to 0.03 J/m².", "In HSE06 the crystal and the slab may have their open shells in different states, so its band edges are less sure.", "In the slab's middle, the orbitals that have a U started from the crystal's own filling. Near its faces they went on from a thinner slab's, which had started from that too. The free atoms were slightly shaken. Some or all of the outer V ions ended in another filling than the crystal's. The outer ions' other fillings weren't searched, and one may lie lower."]}, "run_times": {"this_property": ["The learned potential PET-OMat, first guess at the structure, which DFT may not use (20 atoms): 12 s on 4 vCPUs (AMD EPYC).", "The learned potential PET-OMat, screening and relaxations of candidate slabs, 4 runs: from 80 s (at most 96 atoms, 1 face) to 5.1 min (at most 200 atoms, 2 faces) on 16 vCPUs, summing to 13 min.", "r²SCAN+U relaxation in a fixed cell, 9 runs (spin-polarised): from 39 s (20 atoms, 72 k-points, 11 steps) to 3.8 min (60 atoms, 9 k-points, cell with vacuum, 7 steps) on 16 vCPUs, summing to 17 min.", "r²SCAN+U single point, 12 runs (spin-polarised): from 10 s (20 atoms, 80 k-points) to 6.8 min (100 atoms, 12 k-points, cell with vacuum) on 16 vCPUs, summing to 15 min.", "r²SCAN+U single point with band energies, 3 runs (spin-polarised, cell with vacuum): from 2.9 min (60 atoms, 25 k-points, bands at 29 k-points) to 4.8 min (60 atoms, 16 k-points, bands at 20 k-points) on 16 vCPUs, summing to 11 min.", "r²SCAN+U single point with band energies (20 atoms, 36 k-points, bands at 1 k-point, spin-polarised): 22 s on 4 vCPUs (Intel Xeon).", "HSE06 single point with band energies (20 atoms, 36 k-points, bands at 4 k-points, spin-polarised): 66 s on 16 vCPUs (Intel Xeon).", "HSE06 single point, 2 runs (spin-polarised, cell with vacuum): 25 min (40 atoms, 9 k-points) and 29 min (60 atoms, 4 k-points) on 16 vCPUs (AMD EPYC).", "Together these used 30 vCPU-hours.", "These runs were for 3 cuts of its faces together."]}}